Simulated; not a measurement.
{"formula": "PrPS4", "space_group": "I4_1/acd", "property": "effective masses", "method": {"name": "r²SCAN without spin–orbit coupling or phonons, as the bare bands' conductivity masses, averaged over each edge's carriers at 300 K", "program": "Our DFT code and BoltzTraP2 26.3.1", "known_error": "We have no test with 4f electrons in the core, and in our tests against HSE06 with spin–orbit coupling, r²SCAN's mean masses were 8% off for the electrons of 12 semiconductors and 13% off for the holes of nine, which were mostly too light."}, "notes": ["A carrier's mass is the harmonic mean over directions.", "The distance to the next band is the least at one k-point, among the states within 0.1 eV of the edge.", "Real 4f levels, which are left out, can lie within the gap, and then take the place of a band edge.", "Spin–orbit coupling splits a degenerate valence top, and can make the holes' density-of-states mass lighter.", "Coordinates of k are in the reciprocal axes of the conventional cell.", "The remaining notes are on the crystal's structure and ground state.", "Pr is calculated as trivalent, with its 4f electrons held in the core, so their moment and levels are left out. Its PAW file is pslibrary's, regenerated with an added f projector that was set by agreement with VASP.", "The gap in r²SCAN is usually too narrow, but the 4f levels that are left out, above all Pr's and Tb's, can really lie inside a wide gap, and make the real one narrower still."], "caution": "The crystal's structure or ground state is in some doubt; see the notes after the results.", "values": {"electron_mass_mₑ": 2.2, "electron_masses_by_direction_mₑ": {"in the ab plane": 2.6, "along c": 1.8}, "electron_density_of_states_mass_mₑ": 4.5, "effective_density_of_conduction_states_at_300_K_per_cm3": 2.4e+20, "conduction_bottom_at": "near k = (0.2, 0, 1)", "distance_to_the_next_conduction_band_eV": 0.0, "hole_mass_mₑ": 2.3, "hole_masses_by_direction_mₑ": {"in the ab plane": 2.8, "along c": 1.8}, "hole_density_of_states_mass_mₑ": 3.7, "effective_density_of_valence_states_at_300_K_per_cm3": 1.8e+20, "valence_top_at": "zone-boundary point k = (0, 0, 1)", "distance_to_the_next_valence_band_eV": 0.0}, "structure": {"origin_choice": 2, "cell": {"a": 11.015, "c": 19.542}, "sites": [["Pr", "8a", 0, 0.25, 0.375], ["Pr", "8b", 0, 0.25, 0.125], ["P", "16e", 0.0374, 0, 0.25], ["S", "32g", 0.0671, 0.0017, 0.8362], ["S", "32g", 0.0936, 0.1131, 0.0017]], "relaxed_in": "r²SCAN", "starting_structure": "a measured one from the Crystallography Open Database"}, "ground_state": {"method": "r²SCAN", "program": "our DFT code", "energy_above_hull_meV_per_atom": 0, "magnetic_order_without_4f_moments": "none"}, "notes_on_the_results": {"notes": ["Two bands meet at the valence top, to within 5 meV.", "The remaining notes are on the crystal's structure and ground state.", "Learned potentials relaxed some other structures of this formula and put them higher, and DFT didn't calculate them, so one may still be lower."]}, "run_times": {"this_property": ["Our DFT code, r²SCAN single point with band energies, 6 runs (48 atoms, 2×2×2 k-mesh): from 15 s (bands at 12 k-points) to 2.6 min (bands at 320 k-points) on 16 vCPUs (AMD EPYC), summing to 8.4 min.", "Our DFT code, r²SCAN single point with band energies (48 atoms, 2×2×2 k-mesh, bands at 1 k-point): 22 s on 4 vCPUs (AMD EPYC).", "BoltzTraP2, band interpolation and Boltzmann transport (48 atoms, 17 bands, 318 irreducible k-points): 7 s on 4 vCPUs (AMD EPYC).", "Together these used 2.3 vCPU-hours."]}}